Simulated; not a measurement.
{"formula": "Mg2Ag2Au3", "space_group": "C2/m", "property": "relaxed structure and formation energy", "method": {"name": "r²SCAN", "program": "dft", "known_error": "On alloys and other crystals with few anions or none in our tests, it missed measured formation enthalpies by 0.05 eV per atom and volumes by 1.5% on average. Its competing phases and elements may have used any of our builds. Put on one zero, their energies agreed within 0.13 meV per atom in nine of ten, but about one magnetic run in fifty ended in another state."}, "notes": ["A learned potential took the relaxation's first steps, and DFT finished it. No distortion of lower symmetry was looked for, except any that an order of spins or orbitals brings, so the crystal may be unstable against one.", "The values with spin–orbit coupling rest on a further run, with no atom moved. All the others leave it out.", "The hull is built from a list of measured and predicted phases of these elements, in the same method. Most of those were relaxed by a learned potential and then loosely by DFT, which in a few left the potential's cell as it was.", "In our tests the cohesive energies of 22 transition metals missed by 0.4 eV per atom on average, and a compound carries its elements' errors in proportion.", "The states at the Fermi level are averaged over about 0.1 eV.", "A label such as Au1 counts that element's sites, in the structure's order.", "The formation energy is relative to hcp Mg, fcc Ag and fcc Au.", "Our list of phases has no other structure of this formula, so none was compared."], "values": {"formation_energy_eV_per_atom": -0.329, "energy_above_hull_meV_per_atom": 53, "cohesive_energy_eV_per_atom": 3.1, "band_gap_eV": 0.0, "states_at_fermi_level_per_eV_per_atom": 0.25, "unenhanced_sommerfeld_coefficient_mJ_per_K2_per_mol_of_atoms": 0.59, "density_g_per_cm3": 11.61, "volume_Å3_per_atom": 17.47, "magnetic_order": "none", "formation_energy_with_spin_orbit_eV_per_atom": -0.335, "band_gap_with_spin_orbit_eV": 0.0, "states_at_fermi_level_with_spin_orbit_per_eV_per_atom": 0.25, "dimensions_of_bonding": 3, "is_polar": false, "nearest_neighbours_Å": {"Mg–Au": 2.82, "Mg–Ag": 2.83}, "neighbours": {"Mg": "6 Au at 2.82 to 3.04 Å, 4 Ag (1 at 2.83, 2 at 2.87 and 1 at 2.96 Å) and 2 Mg at 3.16 Å [cuboctahedron]", "Ag": "4 Mg (1 at 2.83, 2 at 2.87 and 1 at 2.96 Å), 7 Au at 2.89 to 2.95 Å and 1 Ag at 3.03 Å [cuboctahedron]", "Au1": "6 Mg (4 at 2.89 and 2 at 3.04 Å), 2 Au at 2.90 Å and 4 Ag at 2.92 Å [cuboctahedron]", "Au2": "3 Mg (2 at 2.82 and 1 at 2.83 Å), 5 Ag (1 at 2.89, 2 at 2.93 and 2 at 2.95 Å) and 4 Au (2 at 2.90 and 2 at 2.92 Å) [cuboctahedron]"}, "lowest_mixture_of_other_formulas": [{"formula": "Mg2Au3", "space_group": "I4/mmm", "share_of_atoms": 0.536, "formation_energy_eV_per_atom": -0.533, "structure_is_from": "Alexandria"}, {"formula": "Ag8Au", "space_group": "I4/mmm", "share_of_atoms": 0.321, "formation_energy_eV_per_atom": -0.03, "structure_is_from": "Alexandria"}, {"formula": "MgAu", "space_group": "Pm-3m", "share_of_atoms": 0.143, "formation_energy_eV_per_atom": -0.61, "structure_is_from": "the Materials Project"}], "energy_above_that_mixture_meV_per_atom": 53}, "structure": {"cell": {"a": 9.14, "b": 4.121, "c": 6.576, "beta": 99.09}, "sites": [["Mg", "4i", 0.2928, 0, 0.8368], ["Ag", "4i", 0.4222, 0, 0.279], ["Au", "2a", 0, 0, 0], ["Au", "4i", 0.1413, 0, 0.4268]], "relaxed_in": "r²SCAN", "before_relaxation": {"source": "a calculated one from the Alexandria database", "space_group": "C2/m", "cell": {"a": 9.182, "b": 4.177, "c": 6.655, "beta": 99.25}, "sites": [["Mg", "4i", 0.292, 0, 0.8362], ["Ag", "4i", 0.422, 0, 0.2775], ["Au", "2a", 0, 0, 0], ["Au", "4i", 0.1415, 0, 0.4269]]}}, "notes_on_the_results": {"notes": ["No lower state came from starting with parallel spins."]}, "run_times": {"relaxation_and_ground_state": ["The learned potential PET-MAD, first guess at the structure, which DFT may not use (7 atoms): 11 s on 4 vCPUs (Intel Xeon).", "r²SCAN single point, 4 runs (7 atoms): from 10 s (72 k-points, spin-polarised) to 31 s (288 k-points, spin-polarised, light settings) on 4 vCPUs (Intel Xeon), summing to 72 s.", "r²SCAN single point (7 atoms, 768 k-points): 6 s on 16 vCPUs (AMD EPYC).", "r²SCAN relaxation, 2 runs (7 atoms): 9 s (320 k-points, 5 steps) and 29 s (768 k-points, 6 steps) on 16 vCPUs (Intel Xeon).", "r²SCAN single point with band energies (7 atoms, 400 k-points, bands at 482 k-points): 7 s on 16 vCPUs (AMD EPYC).", "r²SCAN single point with density of states (7 atoms, 192 k-points, 1,536-point k-mesh for the density of states): 7 s on 16 vCPUs (AMD EPYC).", "r²SCAN+SOC single point with density of states (7 atoms, 192 k-points, 1,536-point k-mesh for the density of states): 36 s on 16 vCPUs (Intel Xeon).", "Together these used 31 vCPU-minutes."]}}